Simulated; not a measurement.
{"formula": "Tl3Y3HfTe8", "space_group": "R-3m", "property": "Bader charges", "method": {"name": "r²SCAN+rVV10, with Bader's analysis of the density", "program": "our DFT code", "known_error": "In our tests on over 100 crystals, our DFT code's and VASP's mean charges of an element differed by 0.01 e in the median, and by about 0.3 e at most, in perchlorates, where our DFT code's match a calculation with all the electrons."}, "notes": ["Sites are numbered by element in the order of the structure's list, and are given only where an element's atoms differ by 0.05 e or more.", "A Bader charge is not an oxidation state: in a salt it's usually smaller, and in an alloy it also counts how the atoms share the space.", "Our own script averages the atoms' charges, and gives any maximum of the density on a bond between two like atoms of a non-metal or metalloid to those atoms.", "The values leave out spin–orbit coupling.", "The remaining notes are on the crystal's structure and ground state.", "The ground state's two gaps alone don't show whether spin–orbit coupling has inverted the bands.", "With spin–orbit coupling a gap in r²SCAN+rVV10 is usually too narrow, unless the bands are inverted, so it needn't be nearer the real one than the gap without."], "caution": "The crystal's structure or ground state is in some doubt; see the notes after the results.", "values": {"mean_charges_e": {"Tl": 0.51, "Y": 1.84, "Hf": 1.89, "Te": -1.12}, "charges_of_unlike_sites_e": {"Te1": -1.17, "Te2": -1.1}, "mean_basin_volumes_Å3": {"Tl": 32.1, "Y": 16.4, "Hf": 15.5, "Te": 44.5}}, "structure": {"cell": {"a": 8.647, "c": 24.462}, "sites": [["Tl", "9d", 0.5, 0, 0.5], ["Y", "9e", 0.5, 0, 0], ["Hf", "3a", 0, 0, 0], ["Te", "6c", 0, 0, 0.261], ["Te", "18h", 0.1591, 0.8409, 0.0698]], "relaxed_in": "r²SCAN+rVV10", "starting_structure": "a calculated one from the Alexandria database"}, "ground_state": {"method": "r²SCAN+rVV10", "program": "our DFT code", "energy_above_hull_meV_per_atom": 26, "magnetic_order": "none"}, "notes_on_the_results": {"notes": ["The basins leave out 2% of the cell, where the density is under 0.001 electrons per bohr³.", "The remaining notes are on the crystal's structure and ground state.", "In r²SCAN+rVV10, a gap as narrow as this crystal's is often half the real one, or less."]}, "run_times": {"this_property": ["Our DFT code, r²SCAN+rVV10 single point with Bader charges (15 atoms, 108 k-points): 19 s on 16 vCPUs (Intel Xeon)."]}}